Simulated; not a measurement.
{"formula": "PtF4", "space_group": "Fdd2", "property": "point defect", "of": {"defect": "S on F's site", "site": ["F", "16b", 0.1199, 0.0878, 0.2601]}, "method": {"name": "r²SCAN supercell at one k-point, searched from several starting structures in PBEsol, relaxed in VASP, given its energies by single points in our DFT code, corrected for its size, and set against HSE06's band edges", "program": "VASP 6.6.1 for the supercells' structures, with our DFT code for their energies, our DFT code for the band edges and the permittivity, our DFT code for the search for higher spins, and pydefect 0.10.1 for the correction", "known_error": "Twenty-four acceptors' levels were 0.26 eV from measured ones on average, and mostly too deep; formation energies were 0.5 eV off for Schottky and Frenkel pairs, nearly all in halides, and a like calculation of neutral oxygen vacancies was 0.8 eV off. All those tests but the oxygen vacancies' had VASP's energies for the supercells, and not our DFT code's. For those energies the cells weren't relaxed again in our DFT code, which would usually change the energies only slightly. A capture's relaxation and emission peak are more sensitive to that."}, "notes": ["F₂ is taken as no richer than at 1000 K and 1 bar, and all else is at 0 K.", "The remaining notes are on the crystal's structure and ground state.", "In our tests on compounds of Rh, Ir, Pd, Pt or Au with oxygen or a halogen, the gap in r²SCAN was typically 30 to 50% narrower than HSE06's, which may itself be too wide.", "With spin–orbit coupling a gap in r²SCAN is usually too narrow, so it needn't be nearer the real one than the gap without."], "caution": "Some of these results are doubtful; see the notes after them.", "structure": {"cell": {"a": 9.289, "b": 9.564, "c": 5.739}, "sites": [["Pt", "8a", 0, 0, 0], ["F", "16b", 0.1181, 0.0858, 0.7768], ["F", "16b", 0.1199, 0.0878, 0.2601]], "relaxed_in": "r²SCAN", "starting_structure": "a measured one from the Crystallography Open Database"}, "values": {"host_band_gap_eV": 3.43, "stable_charges": null, "transition_levels": [{"charges": "+1/0", "above_valence_band_eV": null, "below_conduction_band_eV": null}, {"charges": "0/-1", "above_valence_band_eV": 3.06, "below_conduction_band_eV": 0.37}], "formation_energy_with_fermi_level_at_valence_band_top_eV": {"+1": null, "0": 2.71, "-1": 5.77}, "formation_energy_with_fermi_level_in_mid_gap_eV": 2.71, "growth_for_these_energies": {"favours_the_defect": "most", "chemical_potentials_from_elements_at_0_K_eV": {"S": -2.61, "F": -1.8}, "in_equilibrium_with": ["elemental Pt", "solid SF₆ from the Materials Project"]}, "unpaired_electrons": {"+1": null, "0": 1, "-1": 2}, "capture_of_a_carrier": {"charge_before": -1, "captures": "hole", "zero_phonon_line_eV": 3.06, "relaxation_energy_eV": 0.73, "mean_phonon_energy_meV": 38, "huang_rhys_factor": null, "classical_barrier_to_nonradiative_capture_eV": null, "emission_peak_if_radiative_eV": 2.33, "emission_width_at_300_K_eV": 0.49}}, "ground_state": {"method": "r²SCAN", "program": "our DFT code", "energy_above_hull_meV_per_atom": 0, "magnetic_order": "none"}, "notes_on_the_results": {"notes": ["Charges from +1 to −1 were calculated, in a supercell of 60 atoms whose images lie 9.6 Å apart. There, at one mean-value k-point, away from Γ, VASP relaxed ten defect structures with PBEsol, and then, with r²SCAN, the best at each charge that the defect held. A relaxation stops, often at its first step in the second functional, once it is predicted to gain under 4 meV more in the first or 8 meV in the second, and that gain is counted. One that runs out of steps may have up to 50 meV left. The size correction (after Kumagai and Oba) uses a static permittivity of 3.4 to 5.0 by axis. Of two sites it is on the one that is lowest at a charge of −1, by 1.77 eV in PBEsol. Its other charges were started only there, and on another site its levels may differ.", "Aligned by the mean electrostatic potential, HSE06's valence-band top lies 1.12 eV below r²SCAN's, and its conduction-band bottom 0.56 eV above r²SCAN's, whose gap is 1.75 eV with the supercell's settings. These values leave out spin–orbit coupling, which narrows the ground state's gap by 0.13 eV. Unless it is said below, a deep level stays put while those edges move, so its depth changes by that edge's shift.", "The formation energies and levels are from single points in our DFT code with r²SCAN, at the same k-point, on the structures that VASP relaxed: the perfect cell's and the defect's at charges of +1, 0 and −1. The elements' energies are our DFT code's too, as the chemical potentials are. The structures, the spins, the orbitals that decide which states count and the relaxation that follows a capture are VASP's. So are r²SCAN's own gap and band edges above, and the energy by which the perfect crystal traps a carrier, which therefore compares only roughly with the energies here.", "At a charge of −1, with two unpaired electrons and 69% of the atoms' spin on one Pt and one S, it has 2 Pt at 2.16 to 2.20 Å and 1 F at 2.60 Å, where F had 2 Pt at 1.97 to 2.04 Å, and lies 0.3 Å off the site. At a charge of 0, with one unpaired electron and 65% of the atoms' spin on one S, it has 2 Pt at 2.19 to 2.23 Å and 2 F at 2.61 to 2.63 Å, where F had 2 Pt at 1.97 to 2.04 Å, and lies 0.4 Å off the site. At a charge of +1, it has 2 Pt at 2.16 to 2.19 Å and 3 F at 2.53 to 2.63 Å, where F had 2 Pt at 1.97 to 2.04 Å, and lies 0.4 Å off the site.", "Where a closed shell's last filled and first empty orbitals lay close in energy and were at least partly localised, our DFT code relaxed it in r²SCAN both without spin and as a triplet. For the charge of +1, where they lay 0.29 eV apart, the triplet puts a hole into the valence band, and so isn't counted as a state of the defect; its total energy is 0.25 eV higher than the closed shell's. For the charge of −1, where they lay 0.39 eV apart, the triplet was then relaxed in VASP too, and there it lies 1.13 eV lower than the closed shell once the spread carriers have moved with the band edges (0.01 eV lower before), and so takes its place. No state with opposed spins and no net moment was sought.", "At a charge of −1 the defect can capture a hole from the valence-band top, which frees 3.06 eV. The atoms then move, and give 0.73 eV to phonons, so the emission peaks at 2.33 eV. Of that relaxation, 0.08 eV is the correction for the cell's size, mostly for the ions' polarisation beyond it. The motion and its forces are only those within the cell. By the forces that set off that motion, the phonons' mean energy is 38 meV. That makes the band 0.39 eV wide at half its height in the cold, and 0.49 eV at 300 K. The classical barrier to capture and the Huang–Rhys factor are too sensitive to the small forces that were left on the initial structure to be given. Any error in HSE06's gap passes into these energies. Stiff modes rule the phonons' mean energy, so a Huang–Rhys factor made from it would be a lower bound. In our tests in GaN, this method's emission peaks were 0.15 to 0.9 eV too low.", "This method gives each carrier all of its band edge's move from r²SCAN to HSE06, or none of it, though a carrier may really take a part. Carriers that several atoms near the defect share are given none, which may leave the calculated state too low at a charge of +1. So the energy at a charge of +1 turns on that, and isn't settled. That leaves the list of stable charges and the level (+1/0) unsettled.", "These numbers aren't settled, and are only for information. Counted from the valence-band top, the runs put the level (+1/0) at 1.01 eV.", "The level (0/−1) lies inside r²SCAN's own conduction band, and would leave the gap if it moved with that edge to HSE06's. By this method, the last electron at a charge of −1 is bound hardly more deeply, if at all, than one that traps itself in the perfect crystal, which gains 0.37 eV with its self-interaction avoided. So it may belong or pass to the host, and that charge may not be stable. Each charge's spin was chosen at a k-point that splits degenerate levels, and in PBEsol unless another came close there or a triplet was run as above, so a higher one may be the true one. Only the nearest neighbours are listed, so longer bonds may be left out. In such a compound of Pt, HSE06's gap may be too wide as well as too narrow, and the levels' depths err with it. The edges' error also passes into the formation energies of charged states, and of those with a shallow or localised carrier.", "With two or more holes, this defect may have a lower structure than the search found, since the atoms around it can then bond or move in more ways than were tried. So the values that this is likeliest to change aren't given, and the others are for the structures that were found."]}, "run_times": {"this_property": ["Our DFT code, r²SCAN single point, 5 runs: from 7 s (10 atoms, 72 k-points) to 64 s (60 atoms, 1 k-point, spin-polarised, charged cell) on 4 vCPUs, summing to 3.0 min.", "Our DFT code, HSE06 single point with band energies (10 atoms, 105 k-points, bands at 3 k-points): 53 s on 16 vCPUs (AMD EPYC).", "Our DFT code, r²SCAN single point with band energies (10 atoms, 189 k-points, bands at 4 k-points): 26 s on 4 vCPUs (Intel Xeon).", "Our DFT code, r²SCAN DFPT Γ-point phonons, permittivity and Born charges with their ground state (10 atoms, 5×5×5 k-mesh, further k-points of its own for the field's response): 24 s on 16 vCPUs (AMD EPYC).", "pydefect, finite-size charge corrections, 13 runs: 2 to 3 s each on 4 vCPUs (AMD EPYC), summing to 34 s.", "Our DFT code, r²SCAN relaxation of a supercell's atoms, to compare its spins, 4 runs (60 atoms, 1 k-point): from 2.9 min (5 steps) to 8.8 min (spin-polarised, 7 steps) on 4 vCPUs (Intel Xeon), summing to 22 min.", "Its runs, timed or not, include those on the perfect crystal, and any on an element, but not those behind its hull of competing phases."]}}